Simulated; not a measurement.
{"formula": "Na2B2S5", "space_group": "Pnma", "property": "band gap", "method": {"name": "HSE06, without phonons or spin–orbit coupling, but for the values that name the coupling", "program": "dft", "known_error": "In our tests on 150 semiconductors to which it gave 1 to 4 eV, HSE06 missed the measured gap by 0.3 eV on average, and was up to about 1 eV too narrow in ionic ones."}, "notes": ["Coordinates of k are in the reciprocal axes of the conventional cell."], "structure": {"cell": {"a": 12.518, "b": 7.447, "c": 8.314}, "sites": [["Na", "8d", 0.1661, 0.004, 0.0016], ["B", "4c", 0.0147, 0.25, 0.2913], ["B", "4c", 0.1227, 0.25, 0.5941], ["S", "4c", 0.1492, 0.25, 0.3775], ["S", "4c", 0.2283, 0.25, 0.7361], ["S", "4c", 0.4049, 0.25, 0.0657], ["S", "4c", 0.4845, 0.25, 0.8449], ["S", "4c", 0.4935, 0.25, 0.4193]], "relaxed_in": "r²SCAN", "starting_structure": "a measured one from the Crystallography Open Database"}, "values": {"band_gap_eV": 3.71, "gap_type": "direct", "valence_top_at": "zone-boundary point k = (0, 0, 0.5)", "conduction_bottom_at": "zone-boundary point k = (0, 0, 0.5)", "least_direct_gap_eV": 3.71, "band_gap_with_spin_orbit_eV": 3.71}, "ground_state": {"method": "r²SCAN", "program": "dft", "energy_above_hull_meV_per_atom": 0, "band_gap_eV": 2.91, "magnetic_order": "none"}, "notes_on_the_results": {"notes": ["The valence bands are as high at the zone-boundary point k = (0.5, 0, 0.5), to within 0.01 eV.", "The conduction bands are as low at a point near k = (0, 0.16, 0.5), to within 0.01 eV.", "Spin–orbit coupling doesn't change the gap in r²SCAN on this structure, and so is taken not to change HSE06's."]}, "run_times": {"this_property": ["HSE06 single point with band energies (36 atoms, 18 k-points, bands at 8 k-points): 50 s on 32 vCPUs (AMD EPYC).", "r²SCAN+SOC single point with band energies (36 atoms, 18 k-points, with a search for the band edges over many further k-points): 42 s on 16 vCPUs (AMD EPYC).", "Together these used 38 vCPU-minutes.", "Of these, the runs added for a study of the band edges with spin–orbit coupling (methods run: r²SCAN+SOC) used 11 vCPU-minutes.", "A calculation may also rest on runs that weren't added for it."]}}